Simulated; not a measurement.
{"formula": "TlYSe2", "space_group": "R-3m", "property": "Bader charges", "method": {"name": "r²SCAN+rVV10, with Bader's analysis of the density", "program": "our DFT code", "known_error": "In our tests on over 100 crystals, our DFT code's and VASP's mean charges of an element differed by 0.01 e in the median, and by about 0.3 e at most, in perchlorates, where our DFT code's match a calculation with all the electrons."}, "notes": ["A Bader charge is not an oxidation state: in a salt it's usually smaller, and in an alloy it also counts how the atoms share the space.", "Our own script averages the atoms' charges, and gives any maximum of the density on a bond between two like atoms of a non-metal or metalloid to those atoms.", "The values leave out spin–orbit coupling.", "The remaining notes are on the crystal's structure and ground state.", "The gap in r²SCAN+rVV10 is typically 20 to 30% too narrow, by our tests."], "structure": {"cell": {"a": 4.141, "c": 23.077}, "sites": [["Tl", "3a", 0, 0, 0], ["Y", "3b", 0, 0, 0.5], ["Se", "6c", 0, 0, 0.2354]], "relaxed_in": "r²SCAN+rVV10", "starting_structure": "a calculated one from the Materials Project"}, "values": {"mean_charges_e": {"Tl": 0.58, "Y": 1.95, "Se": -1.26}, "mean_basin_volumes_Å3": {"Tl": 30.4, "Y": 15.3, "Se": 34.3}}, "ground_state": {"method": "r²SCAN+rVV10", "program": "our DFT code", "energy_above_hull_meV_per_atom": 0, "magnetic_order": "none"}, "run_times": {"this_property": ["Our DFT code, r²SCAN+rVV10 single point with Bader charges (4 atoms, 392 k-points): 9 s on 4 vCPUs (AMD EPYC)."]}}